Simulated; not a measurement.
{"formula": "CaCu(AsO4)(OH)", "space_group": "P2_12_12_1", "property": "magnetic ordering temperature, exchange couplings and magnons", "method": {"name": "r²SCAN+U (U = 3 eV on Cu) fit to collinear orders' energies, with a classical Monte Carlo", "program": "The DFT code and UppASD 6.0.2", "known_error": "Our tests had too few crystals with such spins to give its error."}, "notes": ["These values belong to the calculated collinear order, which may well not be the real one, and another order would have others.", "The couplings are from the energies of collinear orders, with the relaxed crystal held. 19 runs were made, in cells of up to 72 atoms. The k-meshes have 12 to 24 points.", "Without a U, this fit gave KCuF₃ five times its measured temperature, so with spins on Cu its temperatures may be far too high.", "The model leaves out anisotropy, which can hold a collinear order against a small gain.", "The Curie–Weiss temperature is much rougher than an ordering temperature, and can have the wrong sign where couplings compete.", "A coupling's neighbours are the number of such pairs that an atom of its first site has, on average.", "With the same couplings, quantum spins S would have mean-field and Curie–Weiss temperatures (S + 1)/S times as large as these classical ones.", "With a U the couplings and magnons may still be too strong. Classical spins order too low, which can hide that in the temperature.", "The remaining notes are on the crystal's structure and ground state.", "In our tests on ten oxides and oxychlorides of divalent Cu, the gap in r²SCAN with a U missed measured ones by 0.4 eV on average, and was from 1.0 too narrow to 0.4 too wide.", "r²SCAN+U can choose the wrong magnetic order, or give one to a crystal that really has none."], "caution": "Some of these results are doubtful; see the notes after them.", "values": {"neel_temperature_K": null, "mean_field_temperature_K": null, "curie_weiss_temperature_K": 5.3, "model_keeps_the_order": false, "magnon_bandwidth_meV": null, "mean_spins_with_what_they_induce_μB": {"Cu": 1.0}, "chief_couplings": [{"pair": "Cu–Cu", "distance_Å": 2.91, "neighbours": 2, "spins": "parallel", "J_meV": 1.55}, {"pair": "Cu–Cu", "distance_Å": 5.82, "neighbours": 2, "spins": "parallel", "J_meV": -0.8}, {"pair": "Cu–Cu", "distance_Å": 5.87, "neighbours": 2, "spins": "opposed", "J_meV": 0.03}, {"pair": "Cu–Cu", "distance_Å": 5.95, "neighbours": 2, "spins": "opposed", "J_meV": 0.04}, {"pair": "Cu–Cu", "distance_Å": 6.59, "neighbours": 4, "spins": "opposed", "J_meV": -0.06}, {"pair": "Cu–Cu", "distance_Å": 6.59, "neighbours": 2, "spins": "opposed", "J_meV": -0.02}]}, "structure": {"cell": {"a": 5.822, "b": 7.378, "c": 9.241}, "sites": [["Ca", "4a", 0.0215, 0.133, 0.1762], ["Cu", "4a", 0.2502, 0.2544, 0.4997], ["H", "4a", -0.0143, 0.4924, 0.018], ["As", "4a", 0.0155, 0.6191, 0.6682], ["O", "4a", 0.0036, 0.1098, 0.4317], ["O", "4a", 0.005, 0.94, 0.9513], ["O", "4a", 0.0877, 0.7916, 0.5569], ["O", "4a", 0.236, 0.141, 0.7432], ["O", "4a", 0.2438, 0.6007, 0.7802]], "relaxed_in": "r²SCAN+U (U = 3 eV on Cu)", "starting_structure": "a measured one from the Crystallography Open Database"}, "ground_state": {"method": "r²SCAN+U", "program": "dft", "energy_above_hull_meV_per_atom": 0, "magnetic_order": "antiferromagnetic", "kind_of_order_is_decided_in_this_method": false}, "notes_on_the_results": {"notes": ["They are fitted to E = −Σ J e·e over pairs of unit vectors, so a positive J favours parallel spins. There are 9 couplings, out to 7.4 Å, which take in those of longer bonds. Of the couplings, 2 are too small to tell from none, and taken as none. The fit misses the energies by 0.02 meV per spin, where those energies span 3.5 meV per spin. One of the orders lies 0.08 meV per spin below the calculated order.", "All of one atom's couplings add up to: Cu +1.62 meV. In such a sum each counts as positive where it favours this order. In the model, parallel spins lie 0.13 meV per spin above this order, with the structure held.", "Cooled in UppASD, the model ends in a spiral or canted state, 0.44 meV per spin below this order. That gain is 35.4% of the cooled state's energy. In that state the Cu–Cu pairs at 2.91 Å that are parallel in this order have a mean cosine of +0.50, and the Cu–Cu pairs at 5.82 Å that are parallel in this order have a mean cosine of −0.50.", "In a classical Monte Carlo (UppASD) the cooled state orders at 2.4 K, against 9.7 K in mean field. Since that state isn't the collinear order that was calculated, neither of its temperatures is given as a value.", "The remaining notes are on the crystal's structure and ground state.", "The magnetic order is undecided, since the lowest states are too close to rank with confidence.", "The gap depends on the order: in r²SCAN+U and on the same k-points, another state, with a net moment of 1.0 μB per formula unit, has a gap that is 0.13 eV narrower."]}, "run_times": {"this_property": ["r²SCAN+U single point, 18 runs (spin-polarised): from 20 s (36 atoms, 24 k-points) to 47 s (72 atoms, 18 k-points) on 16 vCPUs (AMD EPYC), summing to 9.3 min.", "r²SCAN+U single point (36 atoms, 24 k-points, spin-polarised): 53 s on 4 vCPUs (AMD EPYC).", "UppASD, classical Heisenberg Monte Carlo temperature scan with the model's ground state (4 spins and 28 couplings per cell, supercells of some thousands of spins): 32 s on 16 vCPUs (AMD EPYC).", "Together these used 2.7 vCPU-hours."]}}